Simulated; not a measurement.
{"film": "amorphous In–Ga–Zn oxide (In:Ga:Zn = 4:1:1)", "defect": "an oxygen vacancy", "method": "Plane-wave PAW DFT in VASP 6.6.1, with the potentials In_d, Ga_d_GW, Zn, O and H, at 450 eV, in a periodic amorphous cell of about 72 metal atoms, made self-consistent at the one k-point (¼, ¼, ¼). Each run begins with a rough one in PBEsol, which in a charged cell gives a BRMIX warning, as it starts from neutral atoms. Every run is a single point at a structure that r²SCAN relaxed in our DFT code, in a cell that a learned potential had quenched. A defect's structure is a minimum from a search about one site. It needn't be the lowest there, nor its charge the stable one. The cell has one defect for about 100 O, and a uniform background cancels any charge. Its O are matched to the perfect film's by the least movement, which also names any vacant site, and a distance from the defect is from the nearest of that site and its H. r²SCAN and LAK are meta-GGAs, and HSE06 is a screened hybrid. A shift is a core electron's binding energy, as XPS sees it, less its element's mean in the perfect cell. An initial-state shift has no hole, and is that of the depth of r²SCAN's 1s level, for the metals too. A shift with the hole comes from the cost in total energy of taking an electron from one atom's O 1s, In 3d, Ga 2p or Zn 2p shell and out of the cell, while the valence electrons relax, without spin, and the atoms and the other core electrons are held. That cost less the 1s level's depth is set against its mean over eight O, or two atoms of that metal, drawn at random from the perfect cell, and the difference is added to the initial-state shift. A defect's cell is aligned with the perfect one on the levels of the half of the atoms that lie furthest from the defect. The atoms described are any hydroxyl's O, the nearest metal to any H on metal and, where electrons are trapped, the nearby metal or pair of metals whose spheres gain most s electrons in r²SCAN. Beside an H, those must also match the metals that hold the electrons in our DFT code. If that leaves no O or no metal, the most changed one is added, which is that within 4 Å whose 1s level the defect moves most, up or down. In, Ga and Zn count as bonded to O within 2.65, 2.35 and 2.5 Å, and to H within 2.45, 2.2 and 2.25, and H to O within 1.3.", "film's_making": "The film is modelled by 7 cubic, periodic and stoichiometric cells of 174 atoms, with no surface and no hydrogen of their own. A learned potential cooled each from a melt, at 10 K/ps from 1,900 to 700 K, at no pressure. 1 more of this film's cells was dropped for beginning to crystallise. r²SCAN relaxed the cells to zero pressure, though a cube keeps a shear stress of about 1 GPa, and aged them: it put a vacancy (neutral, and +2) or a proton at each O, or a hydride beside each metal atom, relaxed, undid that and relaxed again, and kept any form that was over 0.04 eV lower with no O–O or metal–metal bond. A wider search can still find lower ones. A sputtered or ALD film isn't made so, and its structure may differ.", "known_errors": "An initial-state shift can have the wrong sign beside a defect: in our first 450 or so defects, r²SCAN's hole added 0.4 to 1.0 eV at a hydroxyl, and took 0.3 to 1.0 eV from a metal with trapped electrons, 0.2 ± 0.1 from a hydride's metal and 0.1 ± 0.2 from an O beside a vacancy. Beside a charged defect that was alone, with no free carriers, the shifts would be roughly 0.2 eV higher for each positive charge and lower for each negative one, which can be 100% of them, and that isn't added. The few drawn atoms leave the zero of the shifts with a hole unsure by about 0.04 eV, or 8% of a shift of 0.5 eV. In five defects' cells, a cutoff of 600 eV or four k-points moved r²SCAN's shifts by at most 0.01 eV, or 2% of their mean size. Between gases, such shifts were within about 5% of those of PySCF with all electrons, though each metal had only two or three gases. No larger cell was tried, and no second code has repeated a film.", "lab_check": "Against hydroxyls' measured O 1s shifts in eight crystalline hydroxides and oxyhydroxides, r²SCAN's were 14% (0.16 eV) off on average, mostly too small, which passes our bar of 25%. LAK's and HSE06's were 12% off. In amorphous InGaZnO₄, ZnGa₂O₄ and ZnAl₂O₄, seven separations of O 1s from a metal's line, less the same in that metal's own oxide, were 92% (0.23 eV) off in r²SCAN, which misses that bar, though the sources themselves scatter by 0.1 to 0.3 eV. The shifts of metal–metal bonds in GaSe and InSe had the right sign and were 33% too small, but are too few for a test. No shift at a vacancy or a hydride was checked.", "series": "XPS shifts: oxygen vacancies in amorphous In–Ga–Zn oxide (In:Ga:Zn = 4:1:1)", "cell": {"name": "cell 6, site 173", "atoms_with_no_defect": "In48 Ga12 Zn12 O102", "side_Å": 13.17, "film's_density_g/cm³": 6.37}, "charge": "0", "metals_about_the_vacant_site_in_the_perfect_film": "In2Ga", "atoms_within_4_Å_of_the_defect_or_described_below,_by_their_numbers_in_this_cell,_xyz_in_Å": "the vacant site: 0.00 0.00 0.00; In 29: -0.35 -0.77 1.04; In 42: -0.07 1.85 -0.26; Ga 51: 0.47 -0.36 -2.49; O 114: 1.05 1.29 -1.96; O 97: -1.36 -2.48 -0.16; O 100: -1.36 -0.41 -2.60; O 152: 1.69 2.29 0.85; O 96: -1.95 2.02 -1.34; Zn 70: 2.90 0.83 0.77; O 166: 0.33 -0.02 3.14; O 79: 1.90 -1.44 -2.15; O 126: 0.47 -2.68 1.75; O 128: -2.75 0.01 1.75; O 104: 3.07 -1.08 0.97; In 23: -2.21 -2.46 -2.06; O 129: -0.69 3.86 0.30", "about_this_form": ["The perfect film here is a lower form of the cell, to which the search for this defect led, though the drawn atoms are the first form's."], "atoms": [{"line": "O 1s of atom 114", "is": "the most changed O within 4 Å", "neighbours_(and_how_many_O_each_metal_has)": "Ga at 1.82 Å (4 O), In at 2.08 Å (5 O), In at 2.11 Å (4 O)", "from_the_defect_Å": 2.57, "in_the_perfect_film": "Ga at 1.85 Å (4 O), In at 2.02 Å (5 O), In at 2.09 Å (5 O)", "moved_from_there_Å": 0.07, "initial-state_shift_in_r²SCAN_eV": -0.16, "of_which_the_change_from_the_perfect_film_eV": 0.39, "shift_with_the_hole_eV": {"r²SCAN": -0.05, "LAK": -0.06, "HSE06": -0.06}}, {"line": "In 3d of atom 29", "is": "a metal with a share of the trapped electrons", "neighbours": "O at 2.19, 2.32, 2.33 and 2.62 Å; nearest metal In at 2.94 Å", "from_the_defect_Å": 1.34, "in_the_perfect_film": "O at 2.04, 2.16, 2.19, 2.25, 2.30 and 2.54 Å; nearest metal Ga at 3.19 Å", "moved_from_there_Å": 0.72, "s_electrons_gained_in_r²SCAN": 0.24, "initial-state_shift_in_r²SCAN_eV": 0.65, "of_which_the_change_from_the_perfect_film_eV": 0.49, "shift_with_the_hole_eV": {"r²SCAN": 0.08, "LAK": 0.1, "HSE06": 0.04}}, {"line": "In 3d of atom 42", "is": "a metal with a share of the trapped electrons", "neighbours": "O at 2.11, 2.12, 2.17 and 2.17 Å; nearest metal In at 2.94 Å", "from_the_defect_Å": 1.87, "in_the_perfect_film": "O at 2.09, 2.10, 2.13, 2.15 and 2.16 Å; nearest metal Ga at 2.88 Å", "moved_from_there_Å": 0.3, "s_electrons_gained_in_r²SCAN": 0.05, "initial-state_shift_in_r²SCAN_eV": 0.03, "of_which_the_change_from_the_perfect_film_eV": 0.38, "shift_with_the_hole_eV": {"r²SCAN": -0.38, "LAK": -0.46, "HSE06": -0.43}}], "other_atoms_within_4_Å": {"columns": "the atom (and its neighbours), its distance from the defect in Å, its initial-state shift in r²SCAN, and the change in that from the perfect film, in eV", "rows": ["Ga 51 (4 O) 2.56 0.21 0.49", "O 97 (In3) 2.83 -0.18 -0.16", "O 100 (In3Ga) 2.96 0.08 0.21", "O 152 (InZn2) 2.97 -0.41 -0.02", "O 96 (In3) 3.11 -0.45 0.06", "Zn 70 (4 O) 3.11 -0.18 0.01", "O 166 (InGaZn) 3.16 -0.19 0.02", "O 79 (InGa2) 3.21 0.06 0.00", "O 126 (In2GaZn) 3.23 0.23 0.03", "O 128 (In3Ga) 3.26 0.51 -0.10", "O 104 (InZn2) 3.40 -0.68 0.11", "In 23 (6 O) 3.90 -0.39 -0.04", "O 129 (In2Ga) 3.93 -0.09 -0.09"]}, "initial-state_shifts_in_r²SCAN_of_the_cell's_101_O": {"mean_change_from_the_perfect_film_of_the_11_within_4_Å_eV": 0.04, "greatest_eV": {"here": 0.66, "at_the_same_sites_in_the_perfect_film": 0.61}, "number_over_+0.8_eV": {"here": 0, "at_the_same_sites_in_the_perfect_film": 0}}, "mean_seconds_for_one_hole_on_16_vCPUs,_with_the_last_two_starting_from_r²SCAN's_orbitals": {"the start in PBEsol": 210, "r²SCAN": 360, "LAK": 541, "HSE06": 2311}, "run_times": ["r²SCAN ground state, with core levels and field gradients, in VASP, 2 runs (173 to 174 atoms): 668 to 749 s each on 16 vCPUs (AMD EPYC, Intel Xeon).", "single points with a core hole in r²SCAN, then LAK, then HSE06, in VASP, 3 runs (173 atoms): 3,233 to 3,783 s each on 16 vCPUs (AMD EPYC, Intel Xeon).", "LAK ground state, with core levels and field gradients, in VASP (173 atoms): 540 s on 16 vCPUs (AMD EPYC).", "HSE06 ground state, with core levels and field gradients, in VASP (173 atoms): 4,066 s on 16 vCPUs (AMD EPYC)."]}